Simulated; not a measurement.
{"formula": "Mn2CoAu", "space_group": "P4/mmm", "property": "magnetic ground state among collinear orders", "method": {"name": "r²SCAN", "program": "dft", "known_error": "On metals of V to Ni other than oxides and halides in our tests, it told rightly whether a magnet has a net moment or is an antiferromagnet in 82 of 96, made strong magnets' net moments 14% too large on average, and gave moments to 13 of 22 that have no magnetic order. Its competing phases and elements may have used any of our builds. Put on one zero, their energies agreed within 0.13 meV per atom in nine of ten, but about one magnetic run in fifty ended in another state."}, "notes": ["The moments are spins alone, and a site's is that within a sphere whose radius is about 0.4 of its atom's shortest bond.", "The values with spin–orbit coupling rest on a further run, with no atom moved and the spins started along c. All the others leave it out.", "r²SCAN puts the magnetic metals Cr, Fe and Co too low in energy beside many of their compounds, so one that has been made can seem unstable, most of all where that element is among its competing phases.", "Plain r²SCAN's moments in the antiferromagnetic metals that we tested were about right where the measured ones are large, but 1 to 2 μB too high where those are about 2 μB or less. Plain r²SCAN also gives moments, small or large, to many metals that have no magnetic order.", "r²SCAN's large moments on Mn made several metals' volumes over 5% too large in our tests."], "caution": "Some of these results are doubtful; see the notes after them.", "values": {"magnetic_order": "antiferromagnetic", "kind_of_order_is_decided_in_this_method": true, "net_moment_μB_per_formula_unit": 0.0, "site_moments_μB": {"Mn": [3.79, -3.79], "Co": [1.7, -1.7]}, "with_spin_orbit": {"sizes_of_spin_moments_μB": {"Mn": 3.79, "Co": 1.7}}, "without_it_on_the_same_k_points": {"sizes_of_spin_moments_μB": {"Mn": 3.79, "Co": 1.7}}, "list_of_orders": [{"order": "the ground state's order (spins opposed in none of the Co–Mn pairs at 2.55 Å, none of the Mn–Mn pairs at 3.05 Å and all at 3.39 Å)", "energy_meV_per_magnetic_atom": -5.2}, {"order": "parallel spins", "energy_meV_per_magnetic_atom": 0}, {"order": "spins opposed in half of the Co–Mn pairs at 2.55 Å, half of the Mn–Mn pairs at 3.05 Å and none at 3.39 Å", "energy_meV_per_magnetic_atom": 153}, {"order": "spins opposed in all of the Co–Mn pairs at 2.55 Å, none of the Mn–Mn pairs at 3.05 Å and all at 3.39 Å (1.2 μB on Co)", "energy_meV_per_magnetic_atom": 315}]}, "structure": {"cell": {"a": 3.096, "c": 5.945}, "sites": [["Mn", "2g", 0, 0, 0.2254], ["Co", "1c", 0.5, 0.5, 0], ["Au", "1d", 0.5, 0.5, 0.5]], "relaxed_in": "r²SCAN", "starting_structure": "a calculated one from the Alexandria database"}, "ground_state": {"method": "r²SCAN", "program": "dft", "energy_above_hull_meV_per_atom": 14}, "notes_on_the_results": {"notes": ["By their coarse meshes of k-points, the list's energies can be several meV off.", "Spins are parallel out to 3.10 Å, and opposed in all of the Mn–Mn pairs at 3.26 Å and in none at 4.09 Å. The spins form (001) layers 1.3 to 3.3 Å apart, three up and three down.", "This is the lowest state found from 13 collinear starts. The list's distances and energies, per Mn or Co atom, are from rougher runs with fewer k-points, on the structure relaxed from parallel spins. With the two compared states relaxed and with the full k-points, this state lies 9.1 meV per Mn or Co atom below parallel spins. The list leaves out further states, from +170 up."]}}